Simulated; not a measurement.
{"formula": "LuPbH", "space_group": "P-6m2", "property": "orbital make-up of the electronic states", "method": {"name": "r²SCAN, with Löwdin's projections of the states", "program": "our DFT code", "known_error": "In our tests on 61 crystals, our DFT code and VASP agreed within 0.05 eV on a centre and 1 point on a share nine times in ten, but another choice of orbitals often changes a share by 10 to 60% of itself, and typically moves a centre by 0.1 eV, or by 0.3 for an early metal's d and 0.7 for a metal's p."}, "notes": ["Our DFT code projects the states on free atoms' orbitals, made orthogonal by Löwdin's method, and our own script averages over energy, so counts and shares are approximate.", "A shell's centre is the mean energy of the middle 80% of its filled states, over all its element's atoms, and its marks are the means around their 10% and 90% points. Its count includes its share of the bonds, so a formally empty shell has one too.", "Energies are from the Fermi level, and states are counted down to −12 eV, or −17 for Lu 5d, Pb 6s and Pb 6p. A shell may have gaps between its marks, so its centre is a mean and needn't be a level. Weight in a distant band can pull a mark far out, and the centre too.", "Densities of states are of both spins, and are converged to about 5%, except beside narrow peaks and in dips. Those at the Fermi level are averaged over about 0.1 eV, so beside a steep edge they take in its tail.", "The rest of the states lies in shells that aren't named, such as most elements' outer s, or in no orbital, as between the atoms. Most metals' empty p shells aren't projected on, so their neighbours' counts and shares take in part of that weight.", "The d shell of Lu is wide enough to take in part of the neighbours' states, so its weight in the filled states and at the Fermi level can be too high.", "r²SCAN puts Lu's filled 4f levels too high, so their centre is too shallow.", "These states are calculated without spin–orbit coupling, which would split Lu 4f and Pb 6p."], "values": {"filled_shells": {"Lu 5d": {"electrons_per_atom": 2.2, "centre_eV": -3.26, "lower_mark_eV": -7.7, "upper_mark_eV": -1.0}, "Lu 4f": {"electrons_per_atom": 14.0, "centre_eV": -5.35, "lower_mark_eV": -5.4, "upper_mark_eV": -5.2}, "Pb 6s": {"electrons_per_atom": 1.5, "centre_eV": -8.77, "lower_mark_eV": -10.4, "upper_mark_eV": -5.7}, "Pb 6p": {"electrons_per_atom": 2.6, "centre_eV": -2.32, "lower_mark_eV": -6.4, "upper_mark_eV": -0.8}, "H 1s": {"electrons_per_atom": 1.1, "centre_eV": -5.47, "lower_mark_eV": -6.9, "upper_mark_eV": -2.9}}, "states_at_the_fermi_level_per_eV_per_atom": 0.2, "mean_states_per_eV_per_atom_in_ranges_from_the_fermi_level": {"−1.5 to 0 eV": 0.21, "−0.3 to 0 eV": 0.2, "0 to 0.3 eV": 0.21, "0 to 1.5 eV": 0.31}, "shares_at_the_fermi_level_percent": {"Pb 6p": 50, "Lu 5d": 42, "Pb 6s": 3, "H 1s": 1, "the rest": 4}, "states_at_the_fermi_level_per_eV_per_atom_of_its_element": {"Lu 5d": 0.26, "Lu 4f": 0.001, "Pb 6s": 0.017, "Pb 6p": 0.3, "H 1s": 0.005}}, "structure": {"cell": {"a": 3.576, "c": 5.066}, "sites": [["Lu", "1a", 0, 0, 0], ["Pb", "1d", "1/3", "2/3", 0.5], ["H", "1e", "2/3", "1/3", 0]], "relaxed_in": "r²SCAN", "starting_structure": "a calculated one from the Open Quantum Materials Database"}, "ground_state": {"method": "r²SCAN", "program": "our DFT code", "energy_above_hull_meV_per_atom": 0, "magnetic_order": "none"}, "notes_on_the_results": {"notes": ["Within 1.5 eV of the Fermi level the density of states, per eV and atom and averaged over about 0.1 eV, is highest (0.68) at the upper end of that range. Within 1.5 eV of the Fermi level it is lowest (0.17) at −1.00 eV."]}, "run_times": {"this_property": ["Our DFT code, r²SCAN single point with density of states (3 atoms, 847 k-points, 5,733-point k-mesh for the density of states): 36 s on 4 vCPUs (Intel Xeon)."]}}